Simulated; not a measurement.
{"formula": "SrPdIn4", "space_group": "Cmcm", "property": "vacancy", "of": {"defect": "Sr vacancy", "charge": 0}, "method": {"name": "r²SCAN supercell, relaxed in a fixed cell", "program": "dft", "known_error": "In 25 pure metals the vacancy's energy was 0.3 eV from the measured one on average and up to 1.1 eV off; no alloy or metallic compound was checked, and of magnetic compounds only two oxides, whose O vacancies were 0.3 and 0.9 eV too high."}, "notes": ["It is in a supercell of 48 atoms that repeats every 11.0 Å.", "In the compound the chemical potential of Sr is at most its element's, and wherever it is lower, the vacancy costs less by as much."], "caution": "Some of these results are doubtful; see the notes after them.", "structure": {"cell": {"a": 4.583, "b": 17.196, "c": 7.516}, "sites": [["Sr", "4c", 0, 0.3766, 0.25], ["Pd", "4c", 0, 0.7251, 0.25], ["In", "4a", 0, 0, 0], ["In", "4c", 0, 0.5697, 0.25], ["In", "8f", 0, 0.1851, 0.0511]], "relaxed_in": "r²SCAN", "starting_structure": "a calculated one from the Materials Project"}, "values": {"formation_energy_with_its_atom_put_in_its_element_eV": 2.69, "the_same_with_no_atom_moved_eV": 2.93, "element_as": "fcc Sr (space group Fm-3m, ferromagnetic in r²SCAN, unlike the real metal; the moments lower that metal by about 8 meV per Sr atom)", "change_of_net_moment_muB": 0.0}, "ground_state": {"method": "r²SCAN", "program": "dft", "energy_above_hull_meV_per_atom": 2, "magnetic_order": "none"}, "notes_on_the_results": {"notes": ["The energy with no atom moved is rough, since it adds the gain by relaxing as found on the relaxation's coarser k-points.", "Relaxing moves the nearest atoms: 13 In by 0.04 to 0.16 Å inwards; 2 Pd by 0.06 Å outwards.", "The final run's finer k-points raised the vacancy's energy by 0.09 eV, which is included. A learned potential (PET-OMat) gave DFT its first guess, and found no other low minimum by pushing the atoms around this vacancy."]}, "run_times": {"this_property": ["The learned potential PET-OMat, relaxations of a supercell with a vacancy (47 atoms, 1 defect position): 24 s on 16 vCPUs (Intel Xeon).", "r²SCAN relaxation in a fixed cell, 2 runs (18 k-points, 4 steps): 44 s (48 atoms) and 46 s (47 atoms) on 16 vCPUs (Intel Xeon).", "r²SCAN single point, 3 runs (47 atoms): from 38 s (18 k-points, spin-polarised) to 7.1 min (140 k-points) on 16 vCPUs, summing to 8.4 min.", "r²SCAN single point, 3 runs: from 20 s (12 atoms, 72 k-points) to 5.7 min (12 atoms, 560 k-points) on 4 vCPUs, summing to 8.6 min.", "Together these used 3.3 vCPU-hours.", "Its runs, timed or not, include those on the perfect crystal, but not any shared ones behind its element's energy."]}}